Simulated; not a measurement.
{"property": "how strain changes a hop's barrier", "host": "zircon-type ZrSiO4", "formula": "ZrSiO4", "defect": "an interstitial H", "symbol": "H_i", "method": "Plane-wave PAW DFT, in a supercell of 180 sites with one k-point away from Γ, Gaussian smearing of 0.01 eV and no symmetry, at 0 K and without vibrations, dispersion or spin–orbit coupling. The starts are the lowest form and the highest saddle of the lowest path for long-range travel that a search with elastic bands had found in r²SCAN, without strain and with an older build. r²SCAN relaxed the atoms to 0.005 eV/Å without strain, and to 0.01 at each strain of the series. The saddle, to twice those forces, came from a minimum-mode search that tested its curvature and order once but not its ends, and was mostly followed by relaxations across that mode and our own Newton steps along it. HSE06 and PBEsol each moved the atoms again, without strain. Each method has its own lattice and elastic constants, and its cutoff's middle is 570 eV in r²SCAN, 510 eV in HSE06 and 510 eV in PBEsol. Each relaxed cell was searched for lower electronic states. A strained one starts from the unstrained structure and magnetic order, so another form may come lower under strain. Dipoles come from the stress less the perfect supercell's, averaged over the defect's own symmetry. Charged formation energies have Kumagai and Oba's correction, with r²SCAN's static permittivity and its slope in the strain. Their dipoles take the band edge's own slope, in place of the program's estimated offset. A barrier is a plain difference of energies.", "known_error": "This kind missed its check against measurements. The main methods missed five measured migration volumes, all small, by 93% of their mean size on average. Only one was in a host with a gap, germanium, where r²SCAN has the right sign but over twice the size. No saddle's anisotropy was checked. A migration volume can depend on the supercell's size, mostly in oxides and Ge. In r²SCAN a larger supercell changed 13 of 77 migration volumes by over 10% and 0.5 Å³, with a median of 19% among those. Ten of them were among the 32 in oxides, and two among the five in Ge.", "definitions": "Strain and stress are positive in tension. The conventional cell's a lies along x and its b in the plane of x and y, and tensors are listed as xx, yy, zz, yz, xz and xy. The elastic dipole is minus the formation energy's slope in the strain, with the atoms' chemical potentials fixed. The relaxation volume is that energy's slope in the pressure, where 1 Å³ is 6.24 meV/GPa. It's the crystal's change of volume at a fixed number of sites. An atom's listed neighbours are only its nearest, and may leave out bonds that are over about a tenth longer. A charged defect's values depend on where its electrons go, and have the Fermi level tied to the valence band's top unless they name the conduction band. Where a strain splits either edge, dipoles and slopes take its mean. The barrier is the saddle's energy over the lowest form's, which needn't lie beside it, and leaves out the defect's formation. The migration dipole is the saddle's less the mean over the lowest form's orientations, and a positive migration volume means that pressure raises the barrier. Under biaxial strain the crystal is a film on the named plane with a free face, and under uniaxial stress a bar along the named direction with free sides, both by linear elasticity. Slopes are for the printed orientation under each equivalent plane or direction. The series takes at each sign the one that lowers the energy most, as if the defect could turn, and does so for the form and the saddle separately, so it gives the easiest copy of this hop, which needn't be enough for long-range travel. The barrier's slopes hold only while a strain splits the lowest form's orientations by less than kT.", "notes": ["This charge needn't be the stable one at a given Fermi level."], "host_crystal": {"space_group": "I4_1/amd", "a_b_c_Å": {"r²SCAN": [6.623, 6.623, 5.988], "HSE06": [6.616, 6.616, 5.966], "PBEsol": [6.616, 6.616, 5.976]}, "volume_per_atom_Å3": {"r²SCAN": 10.94, "HSE06": 10.88, "PBEsol": 10.9}, "bulk_modulus_GPa": {"r²SCAN": 223, "HSE06": 223, "PBEsol": 217}, "elastic_constants_in_r²SCAN_GPa": {"C11": 417, "C12": 66, "C13": 154, "C33": 480, "C44": 110, "C66": 49}, "band_gap_eV": {"r²SCAN": 5.24, "HSE06": 6.49, "PBEsol": 4.7}, "gap_under_pressure_meV_per_GPa": {"r²SCAN": 27.6, "HSE06": 27.5, "PBEsol": 25.8}}, "lowest_form": {"charge": -1, "net_spin_μB": 0, "structure_in_r²SCAN": {"point_group_within_0.1_Å": "2/m", "in_words": "One H lies between the sites, with 2 Si at 1.62 Å.", "nearest_atoms_Å": ["H 0.00 0.00 0.00", "Si -1.46 0.00 0.69", "Si 1.46 0.00 -0.69"]}, "Bader_charges_and_volumes_in_r²SCAN": "H -0.75 e and 5.7 Å³; the perfect host's O -1.52 e and 13.3 Å³; the perfect host's Si +3.32 e and 2.8 Å³; the perfect host's Zr +2.77 e and 9.6 Å³", "elastic_dipole_eV": {"r²SCAN": [0.2, 4.2, 10.7, 0.0, 6.1, 0.0], "HSE06": [0.3, 4.4, 10.5, 0.0, 6.1, 0.0], "PBEsol": [0.7, 4.1, 9.9, 0.0, 5.6, 0.0]}, "relaxation_volume_Å3": {"r²SCAN": 2.9, "HSE06": 2.8, "PBEsol": 3.0}, "relaxation_volume_with_the_Fermi_level_at_the_conduction_band_Å3": {"r²SCAN": -1.5, "HSE06": -1.6, "PBEsol": -1.2}}, "saddle": {"charge": -1, "net_spin_μB": 0, "structure_in_r²SCAN": {"point_group_within_0.1_Å": "2", "in_words": "One H lies between the sites, with 1 Si at 1.47 Å. The host's other largest moves are O by 0.49 Å and O by 0.49 Å.", "nearest_atoms_Å": ["H 0.00 0.00 0.00", "Si -1.04 -1.03 -0.01", "O -1.66 0.00 1.27", "O -0.01 -1.65 -1.28"]}, "Bader_charges_and_volumes_in_r²SCAN": "H -0.73 e and 6.9 Å³", "elastic_dipole_eV": {"r²SCAN": [1.8, 1.8, 7.6, 3.4, -3.4, -0.9], "HSE06": [2.0, 2.0, 7.6, 3.4, -3.4, -0.9], "PBEsol": [1.5, 1.5, 6.7, 3.2, -3.2, -0.8]}, "relaxation_volume_Å3": {"r²SCAN": 2.2, "HSE06": 2.3, "PBEsol": 1.9}, "relaxation_volume_with_the_Fermi_level_at_the_conduction_band_Å3": {"r²SCAN": -2.3, "HSE06": -2.2, "PBEsol": -2.2}}, "hop": {"largest_moves_between_its_ends": "H by (-1.7, 1.7, -1.5) Å", "barrier_eV": {"r²SCAN": 0.38, "HSE06": 0.39, "PBEsol": 0.39}, "migration_dipole_eV": {"r²SCAN": [-0.4, -0.4, -3.1, 3.4, -3.4, -0.9], "HSE06": [-0.3, -0.3, -2.9, 3.4, -3.4, -0.9], "PBEsol": [-0.9, -0.9, -3.3, 3.2, -3.2, -0.8]}, "migration_volume_Å3": {"r²SCAN": -0.7, "HSE06": -0.6, "PBEsol": -1.1}, "slopes_of_the_barrier": {"meV_per_%_of_biaxial_strain": {"(0 0 1)": {"r²SCAN": -11, "HSE06": -12, "PBEsol": -2}}, "meV_per_%_of_strain_under_uniaxial_stress": {"[1 0 0], [0 1 0]": {"r²SCAN": -5, "HSE06": -6, "PBEsol": -1}}}, "classical_rates_with_an_assumed_prefactor_of_1e13_per_s": {"at_400_°C": {"log10_of_hops_per_s": {"r²SCAN": 10.2, "HSE06": 10.1, "PBEsol": 10.0}, "factor_at_1_GPa_of_pressure": {"r²SCAN": 1.1, "HSE06": 1.1, "PBEsol": 1.1}, "range_of_the_methods_in_decades": 0.1}}}, "agreement_of_the_methods": "Each of the defect's volumes and slopes has 3 methods. Of the 6 that aren't close to zero, they agree on every sign, and their range is a median 20% of the largest size.", "series_in_r²SCAN": {"hydrostatic_pressure": {"volume_change_%": [-1.5, 0.0, 1.5], "pressure_GPa": [3.48, 0.0, -3.21], "lowest_form": {"mean_distance_from_H_to_its_2_nearest_Si_Å": [1.609, 1.616, 1.623]}, "saddle": {"mean_distance_from_H_to_its_1_nearest_Si_Å": [1.47, 1.47, 1.47]}, "barrier_eV": [0.359, 0.378, 0.389]}, "biaxial_strain_on_(0 0 1)": {"strain_%": [-2.0, -1.0, 0.0, 1.0, 2.0], "stress_GPa": [-8.51, -4.05, 0.0, 3.64, 6.89], "volume_change_per_unit_strain": 1.36, "lowest_form": {"mean_distance_from_H_to_its_2_nearest_Si_Å": [1.597, 1.606, 1.616, 1.625, 1.634]}, "saddle": {"mean_distance_from_H_to_its_1_nearest_Si_Å": [1.465, 1.467, 1.47, 1.472, 1.475]}, "barrier_eV": [0.379, 0.384, 0.378, 0.362, 0.338]}, "uniaxial_stress_along_[1 0 0]_unless_another_is_named": {"strain_%": [-1.0, 0.0, 1.0], "stress_GPa": [-3.81, 0.0, 3.53], "volume_change_per_unit_strain": 0.65, "lowest_form": {"direction": ["[1 0 0]", null, "[0 1 0]"], "mean_distance_from_H_to_its_2_nearest_Si_Å": [1.604, 1.616, 1.613]}, "saddle": {"mean_distance_from_H_to_its_1_nearest_Si_Å": [1.469, 1.47, 1.471]}, "barrier_eV": [0.403, 0.378, 0.391]}}, "run_times": ["r²SCAN relaxation and search for lower states of the perfect supercell, in the DFT code (180 atoms): 416 s on 8 vCPUs (AMD EPYC).", "r²SCAN relaxation and search for lower states, in the DFT code (181 atoms): 1,203 s on 8 vCPUs (Intel Xeon).", "r²SCAN relaxations and searches for lower states under strain of the perfect supercell, in the DFT code, 4 runs (180 atoms): 612 to 976 s each on 8 vCPUs (AMD EPYC).", "r²SCAN relaxations and searches for lower states under strain, in the DFT code (181 atoms): 3,035 s on 8 vCPUs (Intel Xeon).", "r²SCAN saddle search and search for lower states, in the DFT code (181 atoms): 3,598 s on 8 vCPUs (Intel Xeon).", "r²SCAN saddle searches and searches for lower states under strain, in the DFT code (181 atoms): 2,761 s on 8 vCPUs (AMD EPYC 9755).", "HSE06 relaxation and search for lower states of the perfect supercell, in the DFT code (180 atoms): 40 s on one H100.", "HSE06 relaxation and search for lower states, in the DFT code (181 atoms): 36 s on one H100.", "HSE06 saddle search and search for lower states, in the DFT code (181 atoms): 35 s on one H100.", "PBEsol relaxation and search for lower states of the perfect supercell, in the DFT code (180 atoms): 130 s on 8 vCPUs (AMD EPYC).", "PBEsol relaxation and search for lower states, in the DFT code (181 atoms): 120 s on 8 vCPUs (Intel Xeon).", "PBEsol saddle search and search for lower states, in the DFT code (181 atoms): 323 s on 8 vCPUs (Intel Xeon)."]}